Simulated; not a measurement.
{"formula": "Zr2RuZn3", "space_group": "R-3m", "property": "a calculation that gave no result", "of": {"calculation": "magnetocrystalline anisotropy", "settings": {"functional": "r2SCAN", "self-consistent": false}}, "method": {"name": "magnetocrystalline anisotropy, for the crystal as relaxed in r²SCAN", "program": "dft"}, "caution": "The crystal's structure or ground state is in some doubt; see the notes after the results.", "structure": {"cell": {"a": 5.124, "c": 12.921}, "sites": [["Zr", "6c", 0, 0, 0.3734], ["Ru", "3a", 0, 0, 0], ["Zn", "9d", 0.5, 0, 0.5]], "relaxed_in": "r²SCAN", "starting_structure": "a calculated one from the Alexandria database"}, "ground_state": {"method": "r²SCAN", "program": "dft", "energy_above_hull_meV_per_atom": 85, "magnetic_order": "ferrimagnetic"}, "notes_on_the_results": {"notes": ["The anisotropy is not settled, since the spins' response to spin–orbit coupling could not be solved.", "The remaining notes are on the crystal's structure and ground state.", "DFT often gives a metal weak moments that the real one lacks, so this one's may not be real."]}, "run_times": {"this_calculation": ["r²SCAN single point with force-theorem magnetic anisotropy, stopped by an error (6 atoms, 432 k-points, spin-polarised): 17 s on 16 vCPUs (Intel Xeon)."]}}